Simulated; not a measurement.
{"material": "Hf₅Si₃ on GaN(0001)", "family": "contacts to nitride semiconductors", "design": {"semiconductor": "GaN", "face": "(0001)", "contact": "Hf5Si3"}, "name": "Hf₅Si₃ on GaN(0001)", "semiconductor": "GaN", "semiconductor_face": "(0001)", "contact": "Hf5Si3", "contact_structure": "Mn₅Si₃ type", "contact_space_group": "P6_3/mcm", "spin": "none, so any magnetic order is left out", "terminating_element": null, "segregated_element": null, "method": "Periodic cells of alternating semiconductor and contact, each with two interfaces and its own orientation of the contact, which takes the strain. The learned potential PET-MAD chose each cell's endings and arrangement. Our DFT code then relaxed all but the semiconductor's middle in r²SCAN (PAW, 480 eV). A barrier joins r²SCAN's Fermi level to the bulk's HSE06 band edges through the electrostatic potential in that middle, with spin–orbit coupling in the valence edge. It is the named face's, and the interface energy is the mean of that face's and the opposite one's. The interface energy is against the bulk semiconductor and the strained contact, whose strain energy is the learned potential's, at the chemical potentials given, which are in the middle of any range that is left free, and against the pure element for any added atoms. That with no reservoir has each cell at the potentials that favour it least, of those that the two crystals allow. A relaxation has settled once its forces are under 0.12 eV/Å and the next step promises under 0.03 eV, or once they are under 0.35 eV/Å and two steps have gained under 0.03 eV.", "check_against_measurements": {"summary": "This method failed its comparison with measurements on such contacts. Against published electron barriers of 13 contacts on GaN and AlN, it was 1.16 eV off (root mean square), though studies of n-type and p-type layers differ by more than that among themselves. Within one study, the difference between two contacts was 1.00 eV off, which is worse than the 0.42 eV of predicting none. AlGaN₂, BN, most compounds and interface energies are unchecked. That comparison came before the search was made to favour stoichiometric faces, and a rerun of most of its cases was still worse than predicting none. The calculated gaps of GaN and AlN are 3.15 and 5.61 eV, against a measured 3.43 (Liu et al., MRS Proceedings) and 6.02 (Physical Review B 82, 075208, 2010). So these values are this method's, and aren't known to be a real contact's.", "properties": {}}, "notes": ["with one cell, the barrier is that of the arrangement found, and another search could give a different one", "on this polar face the barrier is rough, as the potential's slope in the semiconductor's middle is followed in a straight line to the face", "every interface is clean and at 0 K; the search lets the outer 3 to 4 Å of each crystal mix, which for a reactive metal can take up most or all of the contact, as that may be only 11 Å thick", "the search is short and can miss the lowest arrangement, and the barriers have no image lowering or band bending", "the k-mesh is shifted to leave out the zone's centre, so states at a band's very edge aren't sampled; a negative barrier means that the Fermi level lies in the band, and its size is rough", "VASP supplied the band edges' small steps from the k-mesh to the true extrema, and the spin–orbit shift", "in choosing the cells, any more or less N than a stoichiometric face has was priced at whichever end of the semiconductor's range of chemical potentials favours it least", "the search could add or remove outer atoms, so the element that meets the contact needn't be the one that usually ends this face"], "caution": "Some of these results are doubtful; see the notes after them.", "electron_barrier_eV": 1.29, "hole_barrier_eV": 1.86, "hse06_band_gap_eV": 3.15, "interface_energy_J_per_m2": 0.64, "interface_energy_with_no_reservoir_J_per_m2": 1.59, "values_are": "means over the cells", "cells_without_a_result": 0, "barrier_standard_error_eV": 0.27, "barrier_standard_error_is": "from the 0.27 eV by which such a contact's cells usually scatter", "chemical_potentials_against_the_elements_eV": {"Ga": -0.65, "N": -0.65, "Hf": -0.63, "Si": -1.05}, "cells": [{"contact_face": "(11-20)", "contact_strains_percent": [0.7, -6.3], "area_angstrom2": 70.4, "formula": "Ga65Hf35N73Si18", "electron_barrier_eV": 1.29, "hole_barrier_eV": 1.86, "interface_energy_J_per_m2": 0.64, "rough_electron_barrier_at_the_opposite_face_eV": 0.8, "depth_of_the_deepest_atom_whose_bonding_differs_from_the_bulks_angstrom": 5.2, "k_mesh": [6, 2, 1], "largest_force_eV_per_angstrom": 0.126, "relaxation_settled": true, "thickest_mixed_layer_angstrom": 1.3, "contact_atoms": 53, "contact_atoms_over_3.6_angstrom_from_the_semiconductors": 24, "structure_from_the_learned_potential": {"lattice_angstrom": [[0.0, 5.523, 0.0], [-12.754, 0.0, 0.0], [-1.511, 0.695, 36.458]], "species": ["Hf", "Hf", "Si", "Si", "Si", "Hf", "Hf", "Si", "Si", "Si", "Hf", "Hf", "N", "Ga", "Hf", "Hf", "Hf", "N", "N", "N", "N", "N", "N", "N", "N", "Ga", "Ga", "Ga", "Ga", "Ga", "Ga", "Ga", "Ga", "N", "N", "N", "N", "N", "N", "N", "N", "Ga", "Ga", "Ga", "Ga", "Ga", "Ga", "Ga", "Ga", "N", "N", "N", "N", "N", "N", "N", "N", "Ga", "Ga", "Ga", "Ga", "Ga", "Ga", "Ga", "Ga", "N", "N", "N", "N", "N", "N", "N", "N", "Ga", "Ga", "Ga", "Ga", "Ga", "Ga", "Ga", "Ga", "N", "N", "N", "N", "N", "N", "N", "N", "Ga", "Ga", "Ga", "Ga", "Ga", "Ga", "Ga", "Ga", "N", "N", "N", "N", "N", "N", "N", "N", "Ga", "Ga", "Ga", "Ga", "Ga", "Ga", "Ga", "Ga", "N", "N", "N", "N", "N", "N", "N", "N", "Ga", "Ga", "Ga", "Ga", "Ga", "Ga", "Ga", "Ga", "Ga", "Ga", "N", "N", "N", "N", "Ga", "N", "Ga", "Ga", "Ga", "N", "Ga", "Ga", "N", "N", "N", "Hf", "N", "Hf", "Hf", "N", "N", "N", "N", "Hf", "Hf", "N", "Hf", "N", "Hf", "Hf", "Si", "Si", "Si", "Hf", "Hf", "Si", "Si", "Hf", "Hf", "Si", "Hf", "Hf", "Hf", "Hf", "Si", "Hf", "Hf", "Si", "Si", "Hf", "Hf", "Si", "Si", "Hf", "Hf", "Si", "Hf", "Hf", "Hf", "Hf"], "cartesian_positions_angstrom": [[-10.882, 4.862, -15.626], [-7.847, 4.86, -15.539], [-2.985, 2.113, -15.415], [-11.893, 1.944, -14.844], [-6.813, 1.908, -14.656], [-9.367, 2.002, -14.472], [-2.985, 4.768, -14.259], [-5.65, 5.13, -14.005], [-0.344, 4.894, -13.971], [-9.34, 4.515, -13.438], [-4.556, 1.979, -13.009], [-1.31, 2.232, -12.99], [-3.017, 3.233, -12.96], [-11.305, 3.276, -12.597], [-7.0, 3.536, -12.42], [-11.22, 0.589, -12.32], [-7.875, 0.772, -12.243], [-4.898, 2.713, -10.898], [-1.488, 2.726, -10.812], [-3.208, 0.071, -10.874], [-6.536, 5.424, -10.741], [-12.626, 0.079, -10.716], [-9.582, 0.108, -10.675], [-7.93, 2.667, -10.66], [-11.114, 2.75, -10.599], [-1.583, 4.641, -10.307], [-4.742, 4.601, -10.256], [-3.141, 1.855, -10.165], [-6.306, 1.775, -9.958], [-11.157, 4.579, -9.921], [0.003, 1.878, -9.956], [-9.558, 1.885, -9.902], [-8.074, 4.544, -9.902], [-1.588, 4.62, -8.248], [-4.785, 4.592, -8.24], [-3.187, 1.867, -8.206], [-6.358, 1.814, -8.069], [-11.154, 4.605, -8.026], [0.002, 1.858, -8.049], [-7.99, 4.578, -8.026], [-9.554, 1.845, -8.003], [-3.182, 0.006, -7.568], [-1.615, 2.808, -7.506], [-4.747, 2.782, -7.494], [-0.046, 5.523, -7.462], [-6.334, 5.485, -7.458], [-11.168, 2.761, -7.384], [-7.947, 2.735, -7.386], [-9.573, 0.002, -7.375], [-9.563, -0.002, -5.463], [-11.163, 2.761, -5.467], [-6.363, -0.01, -5.521], [-7.956, 2.754, -5.472], [-3.19, 0.005, -5.583], [-4.773, 2.768, -5.544], [-0.015, -0.001, -5.516], [-1.606, 2.774, -5.546], [-11.176, 4.609, -4.849], [-0.021, 1.843, -4.867], [-7.957, 4.602, -4.849], [-9.563, 1.845, -4.84], [-4.762, 4.603, -4.874], [-6.352, 1.834, -4.863], [-1.61, 4.606, -4.875], [-3.184, 1.836, -4.886], [-11.16, 4.602, -2.917], [0.0, 1.841, -2.917], [-7.971, 4.602, -2.917], [-9.565, 1.841, -2.917], [-4.783, 4.602, -2.917], [-6.377, 1.841, -2.917], [-1.594, 4.602, -2.917], [-3.188, 1.841, -2.917], [-9.565, 0.0, -2.277], [-11.16, 2.761, -2.277], [-6.377, 0.0, -2.277], [-7.971, 2.761, -2.277], [-3.188, 0.0, -2.277], [-4.783, 2.761, -2.277], [0.0, 0.0, -2.277], [-1.594, 2.761, -2.277], [-9.565, 0.0, -0.32], [-11.16, 2.761, -0.32], [-6.377, 0.0, -0.32], [-7.971, 2.761, -0.32], [-3.188, 0.0, -0.32], [-4.783, 2.761, -0.32], [0.0, 0.0, -0.32], [-1.594, 2.761, -0.32], [-11.16, 4.602, 0.32], [0.0, 1.841, 0.32], [-7.971, 4.602, 0.32], [-9.565, 1.841, 0.32], [-4.783, 4.602, 0.32], [-6.377, 1.841, 0.32], [-1.594, 4.602, 0.32], [-3.188, 1.841, 0.32], [-11.16, 4.602, 2.277], [0.0, 1.841, 2.277], [-7.971, 4.602, 2.277], [-9.565, 1.841, 2.277], [-4.783, 4.602, 2.277], [-6.377, 1.841, 2.277], [-1.594, 4.602, 2.277], [-3.188, 1.841, 2.277], [-9.565, 0.0, 2.917], [-11.16, 2.761, 2.917], [-6.377, 0.0, 2.917], [-7.971, 2.761, 2.917], [-3.188, 0.0, 2.917], [-4.783, 2.761, 2.917], [0.0, 0.0, 2.917], [-1.594, 2.761, 2.917], [-9.568, -0.053, 4.845], [-11.168, 2.738, 4.879], [-6.393, 0.038, 4.91], [-8.0, 2.777, 4.893], [-3.164, 0.041, 4.898], [-4.776, 2.777, 4.886], [-0.007, -0.073, 4.838], [-1.58, 2.771, 4.906], [-11.161, 4.574, 5.486], [0.007, 1.78, 5.545], [-7.983, 4.602, 5.534], [-9.59, 1.8, 5.558], [-4.767, 4.652, 5.57], [-6.408, 1.905, 5.486], [-1.597, 4.596, 5.55], [-3.158, 1.887, 5.529], [-6.288, 0.177, 7.88], [-4.777, 3.224, 7.737], [-6.376, 2.063, 7.53], [-3.195, 2.034, 7.624], [-1.64, 4.788, 7.633], [-7.963, 4.788, 7.603], [-3.381, 5.641, 7.954], [-11.149, 4.842, 7.539], [-0.002, 0.561, 7.667], [-11.087, 3.103, 8.261], [-9.562, 0.589, 7.696], [-4.924, 4.866, 9.03], [-1.679, 3.045, 8.553], [-7.814, 3.022, 8.53], [-12.635, 2.174, 8.904], [-9.555, 2.239, 9.02], [-1.891, 3.072, 10.495], [-5.88, 4.496, 10.823], [-7.256, 2.949, 10.478], [-12.746, 2.211, 11.001], [-9.358, 2.573, 11.114], [-4.545, 3.034, 11.516], [-7.635, 0.177, 11.385], [-1.06, 0.491, 11.442], [-4.526, 0.296, 11.957], [-2.84, 1.698, 11.89], [-2.634, 4.455, 11.874], [-10.701, 3.986, 11.916], [-6.37, 1.702, 11.973], [-10.823, 1.254, 11.974], [-9.146, 5.451, 12.774], [-12.267, 5.323, 12.754], [-4.593, 3.169, 13.297], [-0.775, 2.935, 13.618], [-8.25, 2.721, 13.707], [-10.886, 2.67, 13.833], [-4.514, 5.742, 14.111], [-6.997, 5.653, 14.604], [-1.995, 5.54, 14.463], [-6.086, 2.832, 15.276], [-2.919, 2.833, 15.168], [-10.853, 5.52, 15.037], [-0.242, 4.166, 15.99], [-8.8, 1.406, 16.077], [-8.754, 4.163, 16.003], [-0.228, 1.407, 15.941], [-10.887, 2.799, 16.932], [-2.972, 5.529, 17.024], [-6.073, 5.546, 17.111], [-1.967, 2.772, 17.659], [-7.069, 2.826, 17.738], [-10.893, 5.534, 17.876], [-4.511, 2.758, 18.194], [-0.676, 5.561, 18.397], [-8.368, 5.516, 18.47], [-12.438, 2.786, 19.08], [-9.356, 2.779, 19.155], [-4.509, 5.466, 19.233], [-6.692, 4.168, 20.224], [-2.414, 1.395, 20.06], [-2.338, 4.162, 20.138], [-6.602, 1.408, 20.084]]}, "structure_relaxed_in_r2scan": {"lattice_angstrom": [[0.0, 5.523, 0.0], [-12.754, 0.0, 0.0], [-1.281, 0.543, 36.569]], "species": ["Hf", "Hf", "Si", "Si", "Si", "Hf", "Hf", "Si", "Si", "Si", "Hf", "Hf", "N", "Ga", "Hf", "Hf", "Hf", "N", "N", "N", "N", "N", "N", "N", "N", "Ga", "Ga", "Ga", "Ga", "Ga", "Ga", "Ga", "Ga", "N", "N", "N", "N", "N", "N", "N", "N", "Ga", "Ga", "Ga", "Ga", "Ga", "Ga", "Ga", "Ga", "N", "N", "N", "N", "N", "N", "N", "N", "Ga", "Ga", "Ga", "Ga", "Ga", "Ga", "Ga", "Ga", "N", "N", "N", "N", "N", "N", "N", "N", "Ga", "Ga", "Ga", "Ga", "Ga", "Ga", "Ga", "Ga", "N", "N", "N", "N", "N", "N", "N", "N", "Ga", "Ga", "Ga", "Ga", "Ga", "Ga", "Ga", "Ga", "N", "N", "N", "N", "N", "N", "N", "N", "Ga", "Ga", "Ga", "Ga", "Ga", "Ga", "Ga", "Ga", "N", "N", "N", "N", "N", "N", "N", "N", "Ga", "Ga", "Ga", "Ga", "Ga", "Ga", "Ga", "Ga", "Ga", "Ga", "N", "N", "N", "N", "Ga", "N", "Ga", "Ga", "Ga", "N", "Ga", "Ga", "N", "N", "N", "Hf", "N", "Hf", "Hf", "N", "N", "N", "N", "Hf", "Hf", "N", "Hf", "N", "Hf", "Hf", "Si", "Si", "Si", "Hf", "Hf", "Si", "Si", "Hf", "Hf", "Si", "Hf", "Hf", "Hf", "Hf", "Si", "Hf", "Hf", "Si", "Si", "Hf", "Hf", "Si", "Si", "Hf", "Hf", "Si", "Hf", "Hf", "Hf", "Hf"], "cartesian_positions_angstrom": [[-10.97, 4.986, -15.655], [-7.925, 4.972, -15.607], [-3.075, 2.316, -15.51], [-12.016, 1.982, -14.85], [-6.892, 2.01, -14.74], [-9.448, 2.091, -14.514], [-3.062, 4.988, -14.258], [-5.72, 5.313, -14.053], [-0.407, 5.158, -14.016], [-9.408, 4.652, -13.491], [-4.592, 2.227, -13.074], [-1.43, 2.448, -12.99], [-3.073, 3.508, -12.919], [-11.395, 3.446, -12.802], [-7.074, 3.629, -12.487], [-11.28, 0.746, -12.27], [-7.877, 0.854, -12.306], [-4.874, 2.715, -10.888], [-1.509, 2.737, -10.808], [-3.202, 0.052, -10.762], [-6.541, 5.452, -10.749], [-12.635, 0.067, -10.686], [-9.591, 0.114, -10.657], [-7.926, 2.707, -10.671], [-11.142, 2.708, -10.654], [-1.591, 4.647, -10.266], [-4.757, 4.604, -10.246], [-3.164, 1.853, -10.17], [-6.312, 1.792, -9.987], [-11.156, 4.55, -9.979], [-0.02, 1.876, -9.959], [-9.563, 1.899, -9.928], [-8.073, 4.58, -9.928], [-1.583, 4.61, -8.206], [-4.8, 4.594, -8.209], [-3.19, 1.874, -8.177], [-6.364, 1.821, -8.073], [-11.152, 4.593, -8.053], [-0.005, 1.854, -8.039], [-7.994, 4.584, -8.03], [-9.554, 1.85, -8.008], [-3.187, 0.007, -7.577], [-1.619, 2.799, -7.489], [-4.757, 2.782, -7.49], [-0.034, 5.515, -7.471], [-6.347, 5.494, -7.463], [-11.169, 2.76, -7.4], [-7.949, 2.741, -7.399], [-9.58, 0.002, -7.398], [-9.567, -0.002, -5.471], [-11.163, 2.762, -5.471], [-6.369, -0.006, -5.514], [-7.96, 2.756, -5.473], [-3.193, 0.005, -5.574], [-4.778, 2.767, -5.531], [-0.01, -0.002, -5.514], [-1.605, 2.772, -5.525], [-11.175, 4.607, -4.854], [-0.019, 1.842, -4.87], [-7.961, 4.604, -4.856], [-9.565, 1.843, -4.849], [-4.766, 4.605, -4.879], [-6.357, 1.837, -4.866], [-1.612, 4.609, -4.88], [-3.188, 1.836, -4.887], [-11.16, 4.602, -2.917], [0.0, 1.841, -2.917], [-7.971, 4.602, -2.917], [-9.565, 1.841, -2.917], [-4.783, 4.602, -2.917], [-6.377, 1.841, -2.917], [-1.594, 4.602, -2.917], [-3.188, 1.841, -2.917], [-9.565, 0.0, -2.277], [-11.16, 2.761, -2.277], [-6.377, 0.0, -2.277], [-7.971, 2.761, -2.277], [-3.188, 0.0, -2.277], [-4.783, 2.761, -2.277], [0.0, 0.0, -2.277], [-1.594, 2.761, -2.277], [-9.565, 0.0, -0.32], [-11.16, 2.761, -0.32], [-6.377, 0.0, -0.32], [-7.971, 2.761, -0.32], [-3.188, 0.0, -0.32], [-4.783, 2.761, -0.32], [0.0, 0.0, -0.32], [-1.594, 2.761, -0.32], [-11.16, 4.602, 0.32], [0.0, 1.841, 0.32], [-7.971, 4.602, 0.32], [-9.565, 1.841, 0.32], [-4.783, 4.602, 0.32], [-6.377, 1.841, 0.32], [-1.594, 4.602, 0.32], [-3.188, 1.841, 0.32], [-11.16, 4.602, 2.277], [0.0, 1.841, 2.277], [-7.971, 4.602, 2.277], [-9.565, 1.841, 2.277], [-4.783, 4.602, 2.277], [-6.377, 1.841, 2.277], [-1.594, 4.602, 2.277], [-3.188, 1.841, 2.277], [-9.565, 0.0, 2.917], [-11.16, 2.761, 2.917], [-6.377, 0.0, 2.917], [-7.971, 2.761, 2.917], [-3.188, 0.0, 2.917], [-4.783, 2.761, 2.917], [0.0, 0.0, 2.917], [-1.594, 2.761, 2.917], [-9.565, -0.04, 4.834], [-11.154, 2.754, 4.886], [-6.406, 0.035, 4.888], [-7.993, 2.781, 4.886], [-3.185, 0.035, 4.909], [-4.77, 2.748, 4.839], [-0.01, -0.054, 4.829], [-1.579, 2.788, 4.892], [-11.162, 4.601, 5.483], [0.003, 1.806, 5.552], [-7.985, 4.607, 5.536], [-9.575, 1.808, 5.564], [-4.789, 4.615, 5.548], [-6.393, 1.904, 5.481], [-1.61, 4.627, 5.577], [-3.149, 1.884, 5.56], [-6.251, 0.175, 7.852], [-4.742, 3.299, 7.668], [-6.326, 2.053, 7.507], [-3.134, 2.164, 7.572], [-1.564, 4.882, 7.616], [-7.947, 4.795, 7.595], [-3.005, 5.925, 8.602], [-11.099, 4.88, 7.538], [0.049, 0.602, 7.668], [-11.03, 3.147, 8.298], [-9.508, 0.594, 7.707], [-4.957, 4.82, 8.964], [-1.56, 3.131, 8.462], [-7.742, 3.018, 8.536], [-12.556, 2.202, 8.925], [-9.499, 2.271, 9.04], [-1.772, 3.173, 10.448], [-5.797, 4.436, 10.768], [-7.174, 2.884, 10.478], [-12.739, 2.23, 11.056], [-9.33, 2.656, 11.129], [-4.452, 3.012, 11.505], [-7.581, 0.098, 11.388], [-1.087, 0.582, 11.559], [-4.438, 0.216, 11.967], [-2.982, 1.561, 11.082], [-2.431, 4.39, 11.964], [-10.58, 4.086, 12.041], [-6.357, 1.642, 11.967], [-10.742, 1.347, 12.021], [-9.062, 5.517, 12.783], [-12.191, 5.373, 12.826], [-4.412, 3.013, 13.278], [-0.659, 3.009, 13.698], [-8.108, 2.679, 13.749], [-10.762, 2.72, 13.888], [-4.369, 5.694, 14.047], [-6.871, 5.679, 14.596], [-1.833, 5.485, 14.555], [-5.921, 2.86, 15.282], [-2.805, 2.826, 15.25], [-10.726, 5.577, 15.138], [-0.07, 4.193, 16.071], [-8.644, 1.42, 16.118], [-8.633, 4.184, 16.005], [-0.106, 1.432, 15.977], [-10.738, 2.809, 16.982], [-2.831, 5.549, 17.074], [-5.917, 5.576, 17.11], [-1.807, 2.78, 17.739], [-6.932, 2.897, 17.771], [-10.745, 5.585, 17.967], [-4.37, 2.787, 18.2], [-0.542, 5.573, 18.463], [-8.2, 5.479, 18.5], [-12.28, 2.816, 19.176], [-9.203, 2.752, 19.21], [-4.368, 5.453, 19.296], [-6.55, 4.164, 20.292], [-2.299, 1.413, 20.104], [-2.184, 4.172, 20.244], [-6.446, 1.409, 20.126]]}}], "notes_on_the_results": {"notes": ["in cell 1 one or more of the contact's atoms have at least four N neighbours, as in their nitride, which the mixed layer's thickness can miss; the barrier is that of this reacted interface", "in cell 1 the two interfaces together hold much more N than the semiconductor's formula gives, as the search could add and remove atoms; a real contact with less N to draw on could have another barrier", "the search could add or remove atoms at the chemical potentials given, as if from a reservoir, and the interface energy includes what that gained; had the two crystals been their only source, with pure elements left over, the same cells would give 1.59 J/m², or less if those elements reacted in turn"]}, "run_times": ["structure search with the learned potential PET-MAD (191 atoms): 628 s on 16 vCPUs (Intel Xeon).", "r²SCAN relaxation in our DFT code (191 atoms): 1,207 s on 16 vCPUs (Intel Xeon).", "r²SCAN single point in our DFT code (191 atoms): 1,274 s on 16 vCPUs (AMD EPYC)."]}